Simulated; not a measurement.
{"formula": "Ag2GeS3", "space_group": "Cc", "property": "surface energy and band edges", "of": {"face": "(1 1 -1)", "terminations": ["S, with S at 0.25 Å and AgGe at 0.44 Å beneath it as cut", "Ag, with Ag at 0.09 Å and 2 S at 0.37 Å beneath it as cut"]}, "method": {"name": "r²SCAN on a slab", "program": "dft"}, "notes": ["The cut breaks 9.2 Ag–S (2.51 to 2.61 Å) and 1.8 Ge–S (2.31 Å) bonds per nm², for the two new faces together.", "The slab's two sides differ, so its energy and stress are their means, and any pair of numbers is in the order of the terminations.", "The slab is bare and stoichiometric. A learned potential (PET-OMat) chose its cut.", "The remaining notes are on the crystal's structure and ground state.", "r²SCAN puts Cu's and Ag's filled d levels too high, so such a compound's gap is typically 0.6 to 1.1 eV too narrow, and can close."], "caution": "Some of these results are doubtful; see the notes after them.", "structure": {"cell": {"a": 6.739, "b": 12.371, "c": 6.639, "beta": 105.44}, "sites": [["Ag", "4a", 0, 0.0971, 0], ["Ag", "4a", 0.0213, 0.2593, 0.5112], ["Ge", "4a", 0.4751, 0.0804, 0.4801], ["S", "4a", 0.1058, 0.4334, 0.3427], ["S", "4a", 0.1252, 0.2753, 0.9027], ["S", "4a", 0.1406, 0.0812, 0.3997]], "relaxed_in": "r²SCAN", "starting_structure": "a calculated one from the Open Quantum Materials Database", "slab": {"atoms": 60, "thickness_A": 24.4, "surface_cell": {"a": 7.04, "b": 8.1, "gamma": 107.1}}}, "values": {"mean_surface_energy_J_per_m2": null, "ionisation_energy_eV": null, "electron_affinity_eV": null}, "ground_state": {"method": "r²SCAN", "program": "dft", "energy_above_hull_meV_per_atom": 7, "magnetic_order": "none"}, "notes_on_the_results": {"notes": ["As cut, the slab has an electric field inside, from a polar cut or from charge that passes between its sides, and it wasn't relaxed. Another termination of this face needn't have one. Such a field tilts a slab's levels, and makes its energy depend on its thickness. So its figures are unreliable, and none is given as a value.", "The remaining notes are on the crystal's structure and ground state.", "Started from a learned potential's guess instead, DFT relaxes the crystal into another form, with space group Cc and 21.77 Å³ per atom, which is 7 meV per atom lower.", "The crystal lies 7 meV per atom above another structure of this formula, one from our own calculations in space group Cc too but with its atoms arranged differently."], "on_the_method": {"known_error": "None applies, since it gives no value."}}, "run_times": {"this_property": ["The learned potential PET-OMat, first guess at the structure, which DFT may not use (12 atoms): 8 s on 4 vCPUs (AMD EPYC).", "The learned potential PET-OMat, screening and relaxations of candidate slabs, 5 runs (at most 128 atoms): from 57 s (1 face) to 6.2 min (14 faces) on 16 vCPUs (AMD EPYC), summing to 13 min.", "r²SCAN single point, 25 runs: from 19 s (24 atoms, 25 k-points, cell with vacuum) to 8.7 min (120 atoms, 30 k-points, cell with vacuum) on 16 vCPUs (AMD EPYC), summing to 43 min.", "r²SCAN single point, 7 runs: from 20 s (24 atoms, 9 k-points, cell with vacuum) to 48 s (12 atoms, 160 k-points) on 4 vCPUs (AMD EPYC), summing to 3.8 min.", "r²SCAN relaxation in a fixed cell, 4 runs (16 k-points, cell with vacuum): from 30 s (24 atoms, 7 steps) to 58 s (36 atoms, 8 steps) on 16 vCPUs (AMD EPYC), summing to 2.6 min.", "r²SCAN single point with band energies, 2 runs (36 atoms, 25 k-points, bands at 20 k-points, cell with vacuum): 53 to 54 s each on 16 vCPUs (AMD EPYC).", "r²SCAN single point with band energies, 2 runs (12 atoms, bands at 1 k-point): 16 s (4×4×4 k-mesh) and 17 s (80 k-points) on 4 vCPUs (AMD EPYC).", "HSE06 single point with band energies (12 atoms, 4×4×4 k-mesh, bands at 1 k-point): 32 s on 16 vCPUs (AMD EPYC).", "HSE06 single point, 2 runs (24 atoms, 9 k-points, cell with vacuum): 59 s to 1.9 min each on 16 vCPUs.", "Together these used 17 vCPU-hours.", "These runs were for 10 cuts of its faces together."]}}